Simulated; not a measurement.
{"formula": "Yb5Co4Ge10", "space_group": "P4/mbm", "property": "a calculation that gave no result", "of": {"calculation": "the analysis of the shells"}, "method": {"name": "the analysis of the shells, for the crystal as relaxed in r²SCAN", "program": "dft"}, "notes": ["The remaining notes are on the crystal's structure and ground state.", "r²SCAN binds trivalent Yb too weakly, by about 0.6 eV for each Yb atom beyond its usual error, and divalent YbCl₂ by 0.4, in our tests against measurement. It also puts Yb's filled 4f levels too high, which narrows the gap of a compound of divalent Yb or closes it. r²SCAN puts the magnetic metals Cr, Fe and Co too low in energy beside many of their compounds, so one that has been made can seem unstable, most of all where that element is among its competing phases."], "caution": "The crystal's structure or ground state is in some doubt; see the notes after the results.", "structure": {"cell": {"a": 12.642, "c": 4.166}, "sites": [["Yb", "2a", 0, 0, 0], ["Yb", "4h", 0.111, 0.611, 0.5], ["Yb", "4h", 0.3228, 0.8228, 0.5], ["Co", "8i", 0.025, 0.2446, 0], ["Ge", "4g", 0.4302, 0.9302, 0], ["Ge", "8i", 0.155, 0.8014, 0], ["Ge", "8j", 0.0043, 0.1667, 0.5]], "relaxed_in": "r²SCAN", "starting_structure": "a calculated one from the Materials Project"}, "ground_state": {"method": "r²SCAN", "program": "dft", "energy_above_hull_meV_per_atom": 13, "magnetic_order": "antiferromagnetic", "kind_of_order_is_decided_in_this_method": false}, "notes_on_the_results": {"notes": ["The DFT code has no result, since this run didn't finish.", "The remaining notes are on the crystal's structure and ground state.", "The magnetic order is undecided, since the lowest states are too close to rank with confidence. DFT often gives a metal weak moments that the real one lacks, so this one's may not be real.", "Spin–orbit coupling takes the ground state's density of states at the Fermi level from 1.08 to 1.58 per eV per atom. So large a change may come from a sharp peak, and is then unreliable.", "Spin–orbit coupling takes the ground state's largest spin moment from 0.36 to 0.22 μB."]}, "run_times": {"this_calculation": ["r²SCAN single point with density of states, with its SCF unconverged, 2 runs (38 atoms, 576-point k-mesh for the density of states, spin-polarised): 32 min (81 k-points) and 2.3 h (325 k-points) on 16 vCPUs (Intel Xeon).", "r²SCAN single point with density of states (38 atoms, 81 k-points, 576-point k-mesh for the density of states, spin-polarised): 2.5 h on 32 vCPUs (Intel Xeon).", "r²SCAN single point with density of states, out of memory (38 atoms, 325 k-points, 576-point k-mesh for the density of states, spin-polarised): 4 s on 32 vCPUs (Intel Xeon).", "r²SCAN single point with density of states, unfinished (38 atoms, 325 k-points, 576-point k-mesh for the density of states, spin-polarised): 5.0 h on 16 vCPUs (Intel Xeon).", "Together these used 206 vCPU-hours."]}}